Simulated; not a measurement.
{"formula": "SrZn3Sn2", "space_group": "C2/m", "property": "orbital make-up of the electronic states", "method": {"name": "r²SCAN, with Löwdin's projections of the states", "program": "our DFT code", "known_error": "In our tests on 61 crystals, our DFT code and VASP agreed within 0.05 eV on a centre and 1 point on a share nine times in ten, but another choice of orbitals often changes a share by 10 to 60% of itself, and typically moves a centre by 0.1 eV, or by 0.3 for an early metal's d and 0.7 for a metal's p."}, "notes": ["Our DFT code projects the states on free atoms' orbitals, made orthogonal by Löwdin's method, and our own script averages over energy, so counts and shares are approximate.", "A shell's centre is the mean energy of the middle 80% of its filled states, over all its element's atoms, and its marks are the means around their 10% and 90% points. Its count includes its share of the bonds, so a formally empty shell has one too.", "In our tests against measurement (in arXiv:1505.05245 and arXiv:2007.11150), r²SCAN put the d states of Zn and Cd 1.6 to 3.2 eV too high.", "Energies are from the Fermi level, and states are counted down to −17 eV. A shell may have gaps between its marks, so its centre is a mean and needn't be a level. Weight in a distant band can pull a mark far out, and the centre too.", "Densities of states are of both spins, and are converged to about 5%, except beside narrow peaks and in dips. Those at the Fermi level are averaged over about 0.1 eV, so beside a steep edge they take in its tail.", "The rest of the states lies in shells that aren't named, such as most elements' outer s, or in no orbital, as between the atoms. Most metals' empty p shells aren't projected on, so their neighbours' counts and shares take in part of that weight.", "The empty d shell of Sr is projected on for the shares, and not for the counts.", "The d shell of Sr is wide enough to take in part of the neighbours' states, so its weight at the Fermi level can be too high.", "These states are calculated without spin–orbit coupling, which would split Sn 5p.", "The remaining notes are on the crystal's structure and ground state.", "r²SCAN puts grey tin, the reference for Sn, about 0.1 eV per atom too far below white tin, the metal (against the real difference in Mehl et al., arXiv:2010.07168). So a metal's formation energy can be about 0.1 eV too high for each Sn atom, as our fit to measured intermetallics also finds, with a wide scatter. That changes its energy above the hull only where elemental Sn is a competing phase."], "caution": "The crystal's structure or ground state is in some doubt; see the notes after the results.", "structure": {"cell": {"a": 17.223, "b": 4.556, "c": 7.756, "beta": 111.18}, "sites": [["Sr", "4i", 0.1414, 0, 0.08], ["Zn", "4i", 0.0439, 0, 0.4058], ["Zn", "4i", 0.336, 0, 0.5677], ["Zn", "4i", 0.361, 0, 0.2463], ["Sn", "4i", 0.2055, 0, 0.6819], ["Sn", "4i", 0.4951, 0, 0.8075]], "relaxed_in": "r²SCAN", "starting_structure": "a calculated one from the Alexandria database"}, "values": {"filled_shells": {"Zn 3d": {"electrons_per_atom": 10.0, "centre_eV": -7.74, "lower_mark_eV": -8.1, "upper_mark_eV": -7.2}, "Sn 5s": {"electrons_per_atom": 1.7, "centre_eV": -7.79, "lower_mark_eV": -9.7, "upper_mark_eV": -3.4}, "Sn 5p": {"electrons_per_atom": 3.9, "centre_eV": -2.79, "lower_mark_eV": -6.1, "upper_mark_eV": -0.8}}, "states_at_the_fermi_level_per_eV_per_atom": 0.26, "mean_states_per_eV_per_atom_in_ranges_from_the_fermi_level": {"−1.5 to 0 eV": 0.34, "−0.3 to 0 eV": 0.21, "0 to 0.3 eV": 0.22, "0 to 1.5 eV": 0.33}, "shares_at_the_fermi_level_percent": {"Sn 5p": 38, "Sr 4d": 18, "Sn 5s": 5, "Zn 3d": 1, "the rest": 38}, "states_at_the_fermi_level_per_eV_per_atom_of_its_element": {"Sr 4d": 0.28, "Zn 3d": 0.006, "Sn 5s": 0.041, "Sn 5p": 0.3}}, "ground_state": {"method": "r²SCAN", "program": "our DFT code", "energy_above_hull_meV_per_atom": 105, "magnetic_order": "none"}, "notes_on_the_results": {"notes": ["Within 1.5 eV of the Fermi level the density of states, per eV and atom and averaged over about 0.1 eV, is highest (0.48) at −1.35 eV. Within 1.5 eV of the Fermi level it is lowest (0.19) at −0.20 eV.", "The remaining notes are on the crystal's structure and ground state.", "The crystal's relaxation moved far from the starting structure."]}, "run_times": {"this_property": ["Our DFT code, r²SCAN single point with density of states, 2 runs (12 atoms, 320 k-points, 2,025-point k-mesh for the density of states): 2.0 to 2.6 min each on 16 vCPUs (Intel Xeon).", "Of these, the runs added for the analysis of the shells (methods run: r²SCAN) used 42 vCPU-minutes.", "Of these, the runs added for the analysis of the Fermi level (methods run: r²SCAN) used 32 vCPU-minutes.", "A calculation may also rest on runs that weren't added for it."]}}